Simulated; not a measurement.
{"formula": "Fr2LiCr3F12", "space_group": "R-3m", "property": "magnetic ordering temperature, exchange couplings and magnons", "method": {"name": "r²SCAN+U (U = 1 eV on Cr) fit to collinear orders' energies, with a classical Monte Carlo", "program": "The DFT code and UppASD 6.0.2", "known_error": "On oxides and fluorides with a U it was mostly too low, and came within a quarter of the measured ordering temperature for 7 of 9 in our first test but only 1 of 11 in a second, where it gave 0.1 to 2 times the measured one, and it was far too high for a ferromagnetic iodide."}, "notes": ["These values belong to the calculated collinear order, which may well not be the real one, and another order would have others.", "The couplings are from the energies of collinear orders, with the relaxed crystal held. 14 runs were made, in cells of up to 36 atoms. The k-meshes have 24 to 50 points.", "The Curie–Weiss temperature is much rougher than an ordering temperature, and can have the wrong sign where couplings compete.", "A coupling's neighbours are the number of such pairs that an atom of its first site has, on average.", "With the same couplings, quantum spins S would have mean-field and Curie–Weiss temperatures (S + 1)/S times as large as these classical ones.", "With a U the couplings and magnons may still be too strong. Classical spins order too low, which can hide that in the temperature.", "The values leave out spin–orbit coupling.", "The remaining notes are on the crystal's structure and ground state.", "Nearly all the compounds of Fr from which the hull is built are copies of like elements' compounds, so a missing competing phase is likelier than usual.", "In our tests on five chlorides and bromides, the gap in r²SCAN with a U was up to 1.5 eV too narrow. We have tested no fluoride, whose gap may be several eV too narrow.", "r²SCAN+U can choose the wrong magnetic order, or give one to a crystal that really has none."], "caution": "The crystal's structure or ground state is in some doubt; see the notes after the results.", "values": {"curie_temperature_K": 0.77, "mean_field_temperature_K": 1.0, "curie_weiss_temperature_K": 1.0, "model_keeps_the_order": true, "magnon_bandwidth_meV": 0.32, "spin_wave_stiffness_meV_Å2": 1.4, "exchange_stiffness_pJ_per_m": 0.02, "mean_spins_with_what_they_induce_μB": {"Cr": 3.0}, "chief_couplings": [{"pair": "Cr–Cr", "distance_Å": 3.63, "neighbours": 4, "J_meV": -0.01}, {"pair": "Cr–Cr", "distance_Å": 6.29, "neighbours": 4, "J_meV": 0.01}, {"pair": "Cr–Cr", "distance_Å": 6.35, "neighbours": 4, "J_meV": 0.01}, {"pair": "Cr–Cr", "distance_Å": 7.26, "neighbours": 4, "J_meV": 0.05}, {"pair": "Cr–Cr", "distance_Å": 7.31, "neighbours": 4, "J_meV": 0.0}]}, "structure": {"cell": {"a": 7.258, "c": 17.973}, "sites": [["Fr", "6c", 0, 0, 0.37], ["Li", "3a", 0, 0, 0], ["Cr", "9d", 0.5, 0, 0.5], ["F", "18h", 0.1282, 0.8718, 0.1866], ["F", "18h", 0.1333, 0.8667, 0.9347]], "relaxed_in": "r²SCAN+U (U = 1 eV on Cr)", "starting_structure": "a guess, made by putting other elements into another crystal's structure, with its cell estimated from like compounds, by learned potentials and a fit to DFT's volumes"}, "ground_state": {"method": "r²SCAN+U", "program": "dft", "energy_above_hull_meV_per_atom": 0, "magnetic_order": "ferromagnetic", "kind_of_order_is_decided_in_this_method": false}, "notes_on_the_results": {"notes": ["They are fitted to E = −Σ J e·e over pairs of unit vectors, so a positive J favours parallel spins. There are 7 couplings, out to 7.3 Å, which take in those of longer bonds. Of the couplings, 2 are too small to tell from none, and taken as none. The fit misses the energies by 0.00 meV per spin, where those energies span 0.15 meV per spin.", "All of one atom's couplings add up to: Cr +0.26 meV.", "In the model this order is stable against every small turn, so no spiral, canting or other order lies lower.", "The magnons are from linear spin-wave theory without anisotropy. Their stiffness is the geometric mean of three principal values that run from 0.70 to 2.0 meV Å².", "The remaining notes are on the crystal's structure and ground state.", "The magnetic order is undecided, since the lowest states are too close to rank with confidence."]}, "run_times": {"this_property": ["r²SCAN+U single point, 12 runs (36 atoms, spin-polarised): from 23 s to 56 s (both of those: 24 k-points) on 16 vCPUs, summing to 6.8 min.", "r²SCAN+U single point, 2 runs (18 atoms, 50 k-points, spin-polarised): 43 to 63 s each on 4 vCPUs (Intel Xeon).", "UppASD, classical Heisenberg Monte Carlo temperature scan with the model's ground state and spin waves (3 spins and 30 couplings per cell, supercells of some thousands of spins): 22 s on 16 vCPUs (AMD EPYC).", "Together these used 2.0 vCPU-hours."]}}